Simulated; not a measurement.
{"material": "Au(001) on C(001) (diamond structure)", "family": "metal films on covalent crystals", "design": {"metal": "Au(001)", "substrate": "diamond(001)"}, "interface": "Au(001) on C(001) (diamond structure)", "metal_structure": "fcc", "model": "A clean film on a clean face, at 0 K. It is strained to a common cell with at least six of its atoms to a layer, and never to a smaller one or a multiple of that, even where the two lattices match, so it usually meets the face at many different sites. The work of adhesion is the work to part them, or twice the metal's surface energy if that is less. The contact angle follows from it by the Young–Dupré equation.", "method": "r²SCAN+rVV10 with PAW at 450 eV, in the DFT code. The learned potential PET-MAD searched for the face's reconstruction and the film's placing, and DFT relaxed the lowest that it found, with the ceramic's lower half held and the film's outer layers rigid. There is no dipole correction. The metal's surface energy is for the film's own strain, by r²SCAN+rVV10, with its own PAW datasets and a smooth cutoff centred on 420 eV. The crystal was strained in the plane as the film is, and its planes' spacing was relaxed. A slab of eight such planes, with one cell in the plane and so no room to reconstruct, was relaxed, and counted from that crystal. With no strain that method gives 1.38 J/m², against 1.39 at 450 eV in the DFT code. Each material's crystal, the ceramic's surface energy and an insulator's band edges were calculated once beforehand, and aren't among this design's timed runs. The crystals and edges are from the DFT code, and a surface energy whose method isn't given above is from the DFT code.", "check_against_measurements": {"summary": "This method failed its check. The work of adhesion was compared with published wetting, mostly read at second hand. Nearly all is of liquid drops, whose works were divided by 0.78, the median ratio of the liquids' measured tensions to the calculated surface energies. On 27 pairs, changes were 0.65 J/m² off, where 0.45 was allowed and predicting none gives 0.61, and the values were 0.7 J/m² too high on average, perhaps because the measured faces were oxidised. Changes of metal on one crystal were 0.44 off, against 0.70, and changes of crystal 0.92, against 0.36. The angle was not scored, and the height and the barrier are unchecked. Only six of the listed crystals were compared, and no film of Sb, Bi or a compound.", "properties": {}}, "caution": "Some of these results are doubtful; see the notes after them.", "work_of_adhesion_J_per_m2": 2.37, "work_to_part_J_per_m2": 2.37, "work_to_part_before_sides_relax_J_per_m2": 3.41, "work_to_part_by_PET_MAD_J_per_m2": 1.46, "given_back_as_sides_relax_J_per_m2": {"film": 0.29, "ceramic": 0.75}, "contact_angle_degrees": 36, "metal_surface_energy_J_per_m2": 1.31, "ceramic_surface_energy_mean_of_both_faces_J_per_m2": 5.57, "first_layer_above_highest_ceramic_atom_angstrom": 1.95, "first_layer_to_nearest_ceramic_atom": {"Au–C": {"least_angstrom": 2.08, "mean_angstrom": 2.15, "film_atoms": 8, "film_atoms_near_the_least": 8, "near_means_within_angstrom": 0.35}}, "in_the_top_angstrom_of_a_cell_of_the_bare_face": "4 C", "area_angstrom2": 63.3, "film_principal_strains": [-0.0298, -0.0298], "angle_as_laid_between_film_shortest_in_plane_bond_and_face_shortest_repeat_degrees": 26.6, "k_mesh": [5, 2, 1], "electron_barrier_with_HSE06_edges_eV": 4.24, "ceramic_HSE06_gap_on_its_mesh_eV": 5.34, "barrier_range_over_the_middle_atoms_eV": 0.39, "barrier_definition": "The bulk's HSE06 conduction edge, lined up on the electrostatic potential at the slab's middle atoms, less the slab's r²SCAN+rVV10 Fermi level. The range is the span of those atoms' line-ups. That span is between single sites of a thin, relaxed slab, and isn't the mean's error. In 173 test designs the innermost atoms alone moved the mean by at most about 0.25 eV.", "bulk_HSE06_and_r2SCAN_edges_seconds_on_16_CPUs": 7, "structure_relaxed_by_PET_MAD": {"cell_angstrom": [[5.032, 2.516, 0.0], [-5.032, 10.064, 0.0], [0.0, 0.0, 27.403]], "elements": ["C", "C", "C", "C", "C", "C", "C", "C", "C", "C", "C", "C", "C", "C", "C", "C", "C", "C", "C", "C", "C", "C", "C", "C", "C", "C", "C", "C", "C", "C", "C", "C", "C", "C", "C", "C", "C", "C", "C", "C", "C", "C", "C", "C", "C", "C", "C", "C", "C", "C", "C", "C", "C", "C", "C", "C", "C", "C", "C", "C", "C", "C", "C", "C", "C", "C", "C", "C", "C", "C", "C", "C", "C", "C", "C", "C", "C", "C", "C", "C", "C", "C", "C", "C", "C", "C", "C", "C", "C", "C", "C", "C", "C", "C", "C", "C", "C", "C", "C", "C", "Au", "Au", "Au", "Au", "Au", "Au", "Au", "Au", "Au", "Au", "Au", "Au", "Au", "Au", "Au", "Au", "Au", "Au", "Au", "Au", "Au", "Au", "Au", "Au", "Au", "Au", "Au", "Au", "Au", "Au", "Au", "Au"], "positions_angstrom": [[0.687, 1.26, 5.5], [0.687, 3.776, 5.5], [0.687, 6.292, 5.5], [0.687, 8.807, 5.5], [-4.344, 8.807, 5.5], [-0.688, 11.323, 5.5], [4.344, 3.776, 5.5], [-0.688, 3.776, 5.5], [-0.688, 6.292, 5.5], [-0.688, 8.808, 5.5], [-3.866, 10.065, 6.179], [1.165, 2.517, 6.179], [1.165, 5.033, 6.179], [1.165, 7.549, 6.179], [1.165, 10.065, 6.179], [-1.166, 10.065, 6.179], [3.866, 2.518, 6.179], [-1.166, 2.518, 6.179], [-1.166, 5.034, 6.179], [-1.166, 7.549, 6.179], [-0.0, 0.001, 7.237], [-0.0, 2.517, 7.237], [-0.0, 5.033, 7.237], [-0.0, 7.549, 7.237], [-0.0, 10.065, 7.237], [-2.516, 10.065, 6.983], [2.516, 2.517, 6.983], [2.516, 5.033, 6.983], [-2.516, 5.033, 6.983], [-2.516, 7.549, 6.983], [2.516, 1.259, 7.928], [2.516, 3.775, 7.928], [2.516, 6.291, 7.928], [-2.516, 6.291, 7.928], [-2.516, 8.806, 7.928], [-0.0, 1.259, 8.072], [-0.0, 3.775, 8.072], [-0.0, 6.291, 8.072], [-0.0, 8.807, 8.072], [-0.0, 11.323, 8.072], [1.258, 1.258, 8.896], [1.258, 3.774, 8.896], [1.258, 6.29, 8.896], [1.258, 8.806, 8.896], [-3.774, 8.806, 8.896], [-1.258, 11.322, 8.896], [3.774, 3.774, 8.896], [-1.258, 3.774, 8.896], [-1.258, 6.29, 8.896], [-1.258, 8.806, 8.896], [-3.75, 10.065, 9.78], [1.28, 2.517, 9.786], [1.282, 5.034, 9.787], [1.281, 7.545, 9.786], [-3.752, 7.546, 9.786], [-1.282, 10.064, 9.784], [3.749, 2.516, 9.78], [-1.281, 2.517, 9.788], [-1.282, 5.033, 9.786], [-1.284, 7.545, 9.785], [-0.0, 0.002, 10.607], [0.0, 2.517, 10.622], [-0.002, 5.036, 10.62], [-0.003, 7.542, 10.616], [-0.002, 10.065, 10.617], [-2.519, 10.064, 10.732], [2.516, 2.516, 10.733], [2.518, 5.035, 10.741], [-2.516, 5.032, 10.739], [-2.52, 7.544, 10.739], [2.515, 1.259, 11.662], [2.52, 3.773, 11.664], [2.518, 6.298, 11.676], [-2.52, 6.282, 11.674], [-2.523, 8.807, 11.661], [-0.002, 11.339, 11.453], [0.002, 1.246, 11.459], [0.003, 3.786, 11.462], [-0.003, 6.289, 11.474], [-0.006, 8.794, 11.453], [1.17, 1.243, 12.477], [1.178, 3.781, 12.47], [1.164, 6.294, 12.481], [1.158, 8.792, 12.48], [-3.867, 8.821, 12.474], [-1.174, 11.339, 12.464], [3.865, 3.761, 12.477], [-1.163, 3.789, 12.496], [-1.171, 6.285, 12.493], [-1.186, 8.798, 12.463], [-4.229, 10.061, 13.286], [0.74, 2.511, 13.19], [0.83, 5.03, 13.26], [0.751, 7.549, 13.268], [0.723, 10.068, 13.176], [-0.75, 10.067, 13.168], [4.224, 2.516, 13.279], [-0.729, 2.513, 13.189], [-0.756, 5.032, 13.294], [-0.828, 7.552, 13.257], [-1.791, 7.668, 15.246], [-1.162, 4.97, 15.402], [0.15, 2.443, 15.359], [-3.36, 10.052, 15.285], [-0.1, 10.133, 15.249], [1.174, 7.633, 15.327], [1.897, 4.985, 15.151], [-1.72, 12.526, 15.2], [-1.505, 9.565, 17.561], [-0.253, 6.997, 17.681], [0.812, 4.376, 17.662], [2.089, 1.903, 17.579], [-3.921, 8.183, 17.606], [-2.706, 5.658, 17.717], [-1.657, 3.016, 17.534], [-0.353, 0.545, 17.63], [-2.178, 7.557, 19.852], [-0.92, 5.041, 19.852], [0.338, 2.525, 19.852], [-3.436, 10.073, 19.852], [0.338, 8.815, 19.852], [1.596, 6.299, 19.852], [2.854, 3.783, 19.852], [-0.92, 11.331, 19.852], [-1.549, 9.444, 21.902], [-0.291, 6.928, 21.902], [0.967, 4.412, 21.902], [2.225, 1.896, 21.902], [-4.064, 8.186, 21.902], [-2.807, 5.67, 21.902], [-1.549, 3.154, 21.902], [-0.291, 0.638, 21.902]]}, "structure_relaxed_by_DFT": {"cell_angstrom": [[5.032, 2.516, 0.0], [-5.032, 10.064, 0.0], [0.0, 0.0, 27.403]], "elements": ["C", "C", "C", "C", "C", "C", "C", "C", "C", "C", "C", "C", "C", "C", "C", "C", "C", "C", "C", "C", "C", "C", "C", "C", "C", "C", "C", "C", "C", "C", "C", "C", "C", "C", "C", "C", "C", "C", "C", "C", "C", "C", "C", "C", "C", "C", "C", "C", "C", "C", "C", "C", "C", "C", "C", "C", "C", "C", "C", "C", "C", "C", "C", "C", "C", "C", "C", "C", "C", "C", "C", "C", "C", "C", "C", "C", "C", "C", "C", "C", "C", "C", "C", "C", "C", "C", "C", "C", "C", "C", "C", "C", "C", "C", "C", "C", "C", "C", "C", "C", "Au", "Au", "Au", "Au", "Au", "Au", "Au", "Au", "Au", "Au", "Au", "Au", "Au", "Au", "Au", "Au", "Au", "Au", "Au", "Au", "Au", "Au", "Au", "Au", "Au", "Au", "Au", "Au", "Au", "Au", "Au", "Au"], "positions_angstrom": [[0.687, 1.26, 5.5], [0.687, 3.776, 5.5], [0.687, 6.292, 5.5], [0.687, 8.807, 5.5], [-4.344, 8.807, 5.5], [-0.688, 11.323, 5.5], [4.344, 3.776, 5.5], [-0.688, 3.776, 5.5], [-0.688, 6.292, 5.5], [-0.688, 8.808, 5.5], [-3.866, 10.065, 6.179], [1.165, 2.517, 6.179], [1.165, 5.033, 6.179], [1.165, 7.549, 6.179], [1.165, 10.065, 6.179], [-1.166, 10.065, 6.179], [3.866, 2.518, 6.179], [-1.166, 2.518, 6.179], [-1.166, 5.034, 6.179], [-1.166, 7.549, 6.179], [-0.0, 0.001, 7.237], [-0.0, 2.517, 7.237], [-0.0, 5.033, 7.237], [-0.0, 7.549, 7.237], [-0.0, 10.065, 7.237], [-2.516, 10.065, 6.983], [2.516, 2.517, 6.983], [2.516, 5.033, 6.983], [-2.516, 5.033, 6.983], [-2.516, 7.549, 6.983], [2.516, 1.259, 7.928], [2.516, 3.775, 7.928], [2.516, 6.291, 7.928], [-2.516, 6.291, 7.928], [-2.516, 8.806, 7.928], [-0.0, 1.259, 8.072], [-0.0, 3.775, 8.072], [-0.0, 6.291, 8.072], [-0.0, 8.807, 8.072], [-0.0, 11.323, 8.072], [1.258, 1.258, 8.896], [1.258, 3.774, 8.896], [1.258, 6.29, 8.896], [1.258, 8.806, 8.896], [-3.774, 8.806, 8.896], [-1.258, 11.322, 8.896], [3.774, 3.774, 8.896], [-1.258, 3.774, 8.896], [-1.258, 6.29, 8.896], [-1.258, 8.806, 8.896], [-3.748, 10.066, 9.779], [1.282, 2.517, 9.786], [1.283, 5.034, 9.787], [1.282, 7.546, 9.785], [-3.75, 7.547, 9.785], [-1.282, 10.064, 9.783], [3.748, 2.517, 9.78], [-1.282, 2.516, 9.788], [-1.282, 5.033, 9.785], [-1.284, 7.546, 9.784], [0.001, 0.003, 10.603], [0.0, 2.516, 10.62], [-0.001, 5.036, 10.617], [-0.002, 7.542, 10.613], [0.0, 10.066, 10.614], [-2.516, 10.066, 10.736], [2.516, 2.517, 10.737], [2.518, 5.035, 10.745], [-2.515, 5.032, 10.742], [-2.518, 7.546, 10.742], [2.517, 1.26, 11.668], [2.52, 3.773, 11.673], [2.516, 6.297, 11.681], [-2.517, 6.284, 11.678], [-2.52, 8.808, 11.668], [0.0, 11.341, 11.45], [0.004, 1.245, 11.458], [0.002, 3.784, 11.461], [-0.002, 6.289, 11.47], [-0.003, 8.795, 11.449], [1.176, 1.242, 12.48], [1.18, 3.78, 12.475], [1.169, 6.295, 12.478], [1.164, 8.794, 12.477], [-3.861, 8.824, 12.475], [-1.171, 11.342, 12.462], [3.863, 3.76, 12.48], [-1.167, 3.789, 12.498], [-1.173, 6.284, 12.491], [-1.182, 8.8, 12.466], [-4.216, 10.063, 13.301], [0.739, 2.51, 13.187], [0.823, 5.032, 13.264], [0.759, 7.55, 13.261], [0.724, 10.071, 13.166], [-0.739, 10.071, 13.16], [4.22, 2.517, 13.288], [-0.724, 2.511, 13.183], [-0.758, 5.035, 13.288], [-0.814, 7.552, 13.258], [-1.713, 7.708, 15.235], [-1.142, 4.979, 15.385], [0.113, 2.402, 15.311], [-3.323, 10.04, 15.265], [-0.06, 10.169, 15.21], [1.188, 7.638, 15.299], [1.824, 4.949, 15.147], [-1.75, 12.531, 15.175], [-1.502, 9.533, 17.494], [-0.243, 6.951, 17.622], [0.805, 4.332, 17.629], [2.081, 1.868, 17.527], [-3.94, 8.206, 17.565], [-2.723, 5.676, 17.669], [-1.684, 3.023, 17.458], [-0.377, 0.554, 17.567], [-2.188, 7.548, 19.734], [-0.93, 5.032, 19.734], [0.328, 2.516, 19.734], [-3.446, 10.064, 19.734], [0.328, 8.806, 19.734], [1.586, 6.29, 19.734], [2.844, 3.774, 19.734], [-0.93, 11.322, 19.734], [-1.559, 9.435, 21.784], [-0.301, 6.919, 21.784], [0.956, 4.403, 21.784], [2.214, 1.887, 21.784], [-4.075, 8.177, 21.784], [-2.817, 5.661, 21.784], [-1.559, 3.145, 21.784], [-0.301, 0.629, 21.784]]}, "notes_on_the_results": {"warnings": ["The first layer's atoms have moved sideways against one another by 0.8 Å in rms, so that layer has turned or rearranged under the rest of the film, and the results are for that structure. In PET-MAD this placing takes 1.46 J/m² to part, against a median of 1.46 for all 16.", "To fit the cell, the film's area is reduced by over 5%. The metal's surface energy is that strained film's. The comparison with measurements used unstrained ones, so it doesn't test this one.", "The work to part, the contact angle and any cap on the work of adhesion are the strained film's too. A thick film or a drop would shed the strain, and its values would need a less strained cell."]}, "run_times": ["search of a film's placings with PET-MAD (132 atoms): 69 s on 16 vCPUs (Intel Xeon).", "r²SCAN+rVV10 relaxation of a slab, 5 runs (32 to 132 atoms): 86 to 547 s each on 16 vCPUs (AMD EPYC, Intel Xeon).", "r²SCAN+rVV10 levels of a slab (132 atoms): 73 s on 16 vCPUs (Intel Xeon).", "r²SCAN+rVV10 relaxation of a metal's crystal and slab, 2 runs (8 atoms): 33 to 34 s each on 16 vCPUs (Intel Xeon)."]}